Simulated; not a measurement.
{"material": "amorphous Hf₀.₇Ga₀.₃O₁.₈₅ on 4H-SiC", "family": "amorphous insulators on GaN and silicon carbide", "design": {"channel": "4H-SiC", "host": "Hf", "guest": "Ga", "share": 0.3, "nitrogen": 0}, "what": "one periodic stack of amorphous Hf₀.₇Ga₀.₃O₁.₈₅ and 4H-SiC(0001), with two interfaces", "formula": "Ga10Hf24C120H24O75Si120", "method": "Quenched from the melt with the learned potential PET-MAD, and partly relaxed in r²SCAN with the channel's inner planes held. The barriers use this stack's line-up, HSE06 edges for the channel, and dielectric-dependent PBE0 edges for the vibrating glass. The channel is two mirrored halves, whose backs are capped with hydrogen and face each other across a gap.", "check_against_measurements": {"summary": "Barriers for holes were compared with 18 photoemission values from three groups, mostly of simple oxides on GaN. A change of insulator within one group's values was 0.63 eV off, against 1.03 eV for predicting no change, but among the metal oxides alone it was hardly better than predicting no change. Barriers for electrons failed the same check (1.6 eV off, no better than no change), and oxynitrides, the interface's own dipole and the other properties are unchecked.", "properties": {"barrier for holes": {"bar": "missed, with an error in a change of 0.63 eV, where 0.5 was allowed and predicting no change gives 1.03", "least_change_taken_as_resolved": "0.65 eV"}}, "failed": {"barrier for electrons": "an error in a change of 1.63 eV, against a bar of 0.50 and 1.60 for predicting no change"}}, "known_limit": "Against 12 measured cases on GaN and SiC, ten of this method's conduction edges were within about 0.8 eV, as often high as low. MgO's was about 3 eV too low, and that of an oxide of Al and Ti 1.5 eV too high. So a change in the barrier for electrons between insulators was no better than predicting none.", "caveats": ["By our own rule, a cell is partly crystallised if its cations' strongest Bragg peak is over half a perfect crystal's. Glassy ones have 0.15 to 0.4 of it, and some lie between.", "The hybrid's gaps of these glasses can miss those of real films by about 2 eV either way. Silica's is 9.9 eV against a measured 8.9 (Afanas'ev and Stesmans, 2000), and MgO's barriers on GaN are 2.3 eV for holes and 0.1 for electrons, against a measured 1.2 and 2.8 (Supardan and colleagues, 2019)."], "against_photoemission": "This very pair wasn't compared. In the check's HfO₂ on 4H-SiC, the insulator's conduction edge over the channel's valence edge is 0.23 eV above one group's measured value, and the barrier for holes is 0.57 eV above one group's measured value. This design may miss by another amount.", "quench_ps": 13.8, "partly_crystallised": false, "strongest_bragg_peak_of_the_cations": 0.248, "barriers_ev": {"electrons": 0.589, "holes": 2.243}, "r2scan_gap_at_one_k_point_ev": 2.627, "largest_force_left_ev_angstrom": 0.117, "structure_from_learned_potential": {"lattice_angstrom": [[9.228, 5.328, 0.0], [-9.228, 5.328, 0.0], [0.0, 0.0, 43.616]], "sites_fractional": [["Si", 0.9954, 0.4983, 0.6284], ["Si", 0.1613, 0.8289, 0.6272], ["Si", 0.0001, 0.9986, 0.6276], ["Si", 0.1614, 0.3326, 0.6282], ["Si", 0.329, 0.6666, 0.6311], ["Si", 0.3286, 0.1642, 0.6299], ["Si", 0.4914, 0.4931, 0.6302], ["Si", 0.664, 0.8355, 0.629], ["Si", 0.5005, 0.0012, 0.6307], ["Si", 0.6637, 0.3329, 0.6292], ["Si", 0.8282, 0.6637, 0.6279], ["Si", 0.8306, 0.1639, 0.6282], ["C", 0.1642, 0.6637, 0.6142], ["C", 0.332, 0.9995, 0.6153], ["C", 0.1652, 0.1668, 0.6142], ["C", 0.3298, 0.5, 0.6154], ["C", 0.4962, 0.8327, 0.6154], ["C", 0.495, 0.33, 0.6147], ["C", 0.6597, 0.6638, 0.6154], ["C", 0.8323, 0.9986, 0.6138], ["C", 0.6649, 0.1665, 0.6146], ["C", 0.8298, 0.4991, 0.6139], ["C", 0.9951, 0.8302, 0.6132], ["C", 0.9962, 0.3314, 0.6137], ["Si", 0.1666, 0.6659, 0.5709], ["Si", 0.3339, 0.0006, 0.5713], ["Si", 0.1667, 0.1669, 0.5707], ["Si", 0.333, 0.5004, 0.5713], ["Si", 0.499, 0.8331, 0.5714], ["Si", 0.4988, 0.3325, 0.5712], ["Si", 0.6649, 0.6659, 0.5712], ["Si", 0.8331, 0.9998, 0.5706], ["Si", 0.6661, 0.1666, 0.5711], ["Si", 0.8327, 0.4999, 0.5707], ["Si", 0.9988, 0.8325, 0.5703], ["Si", 0.9993, 0.3329, 0.5706], ["C", 0.1667, 0.5, 0.5563], ["C", 0.3333, 0.8333, 0.5563], ["C", 0.1667, 1.0, 0.5563], ["C", 0.3333, 0.3333, 0.5563], ["C", 0.5, 0.6667, 0.5563], ["C", 0.5, 0.1667, 0.5563], ["C", 0.6667, 0.5, 0.5563], ["C", 0.8333, 0.8333, 0.5563], ["C", 0.6667, 1.0, 0.5563], ["C", 0.8333, 0.3333, 0.5563], ["C", 0.0, 0.6667, 0.5563], ["C", 0.0, 0.1667, 0.5563], ["Si", 0.1667, 0.5, 0.5129], ["Si", 0.3333, 0.8333, 0.5129], ["Si", 0.1667, 1.0, 0.5129], ["Si", 0.3333, 0.3333, 0.5129], ["Si", 0.5, 0.6667, 0.5129], ["Si", 0.5, 0.1667, 0.5129], ["Si", 0.6667, 0.5, 0.5129], ["Si", 0.8333, 0.8333, 0.5129], ["Si", 0.6667, 1.0, 0.5129], ["Si", 0.8333, 0.3333, 0.5129], ["Si", 0.0, 0.6667, 0.5129], ["Si", 0.0, 0.1667, 0.5129], ["C", 0.1667, 0.6667, 0.4984], ["C", 0.3333, 0.0, 0.4984], ["C", 0.1667, 0.1667, 0.4984], ["C", 0.3333, 0.5, 0.4984], ["C", 0.5, 0.8333, 0.4984], ["C", 0.5, 0.3333, 0.4984], ["C", 0.6667, 0.6667, 0.4984], ["C", 0.8333, 0.0, 0.4984], ["C", 0.6667, 0.1667, 0.4984], ["C", 0.8333, 0.5, 0.4984], ["C", 0.0, 0.8333, 0.4984], ["C", 0.0, 0.3333, 0.4984], ["Si", 0.1667, 0.6667, 0.4551], ["Si", 0.3333, 0.0, 0.4551], ["Si", 0.1667, 0.1667, 0.4551], ["Si", 0.3333, 0.5, 0.4551], ["Si", 0.5, 0.8333, 0.4551], ["Si", 0.5, 0.3333, 0.4551], ["Si", 0.6667, 0.6667, 0.4551], ["Si", 0.8333, 0.0, 0.4551], ["Si", 0.6667, 0.1667, 0.4551], ["Si", 0.8333, 0.5, 0.4551], ["Si", 0.0, 0.8333, 0.4551], ["Si", 0.0, 0.3333, 0.4551], ["C", 1.0, 0.5, 0.4408], ["C", 0.1667, 0.8333, 0.4408], ["C", 0.0, 0.0, 0.4408], ["C", 0.1667, 0.3333, 0.4408], ["C", 0.3333, 0.6667, 0.4408], ["C", 0.3333, 0.1667, 0.4408], ["C", 0.5, 0.5, 0.4408], ["C", 0.6667, 0.8333, 0.4408], ["C", 0.5, 1.0, 0.4408], ["C", 0.6667, 0.3333, 0.4408], ["C", 0.8333, 0.6667, 0.4408], ["C", 0.8333, 0.1667, 0.4408], ["Si", 1.0, 0.5, 0.3974], ["Si", 0.1667, 0.8333, 0.3974], ["Si", 0.0, 0.0, 0.3974], ["Si", 0.1667, 0.3333, 0.3974], ["Si", 0.3333, 0.6667, 0.3974], ["Si", 0.3333, 0.1667, 0.3974], ["Si", 0.5, 0.5, 0.3974], ["Si", 0.6667, 0.8333, 0.3974], ["Si", 0.5, 1.0, 0.3974], ["Si", 0.6667, 0.3333, 0.3974], ["Si", 0.8333, 0.6667, 0.3974], ["Si", 0.8333, 0.1667, 0.3974], ["C", 0.1667, 0.6667, 0.3829], ["C", 0.3333, 0.0, 0.3829], ["C", 0.1667, 0.1667, 0.3829], ["C", 0.3333, 0.5, 0.3829], ["C", 0.5, 0.8333, 0.3829], ["C", 0.5, 0.3333, 0.3829], ["C", 0.6667, 0.6667, 0.3829], ["C", 0.8333, 0.0, 0.3829], ["C", 0.6667, 0.1667, 0.3829], ["C", 0.8333, 0.5, 0.3829], ["C", 0.0, 0.8333, 0.3829], ["C", 0.0, 0.3333, 0.3829], ["H", 0.1667, 0.6667, 0.3584], ["H", 0.3333, 0.0, 0.3584], ["H", 0.1667, 0.1667, 0.3584], ["H", 0.3333, 0.5, 0.3584], ["H", 0.5, 0.8333, 0.3584], ["H", 0.5, 0.3333, 0.3584], ["H", 0.6667, 0.6667, 0.3584], ["H", 0.8333, 0.0, 0.3584], ["H", 0.6667, 0.1667, 0.3584], ["H", 0.8333, 0.5, 0.3584], ["H", 0.0, 0.8333, 0.3584], ["H", 0.0, 0.3333, 0.3584], ["Si", 0.0005, 0.5012, 0.9999], ["Si", 0.1646, 0.8344, 0.9996], ["Si", 0.9995, 0.9984, 0.0013], ["Si", 0.163, 0.3337, 0.9992], ["Si", 0.3336, 0.6687, 0.9986], ["Si", 0.334, 0.1708, 0.0009], ["Si", 0.4984, 0.4997, 0.9989], ["Si", 0.664, 0.8343, 0.9998], ["Si", 0.4974, 0.0014, 0.9987], ["Si", 0.6625, 0.3324, 0.9998], ["Si", 0.8339, 0.6681, 0.9988], ["Si", 0.8322, 0.1726, 0.0011], ["C", 0.1673, 0.6692, 0.0136], ["C", 0.3319, 0.0012, 0.0137], ["C", 0.1657, 0.168, 0.014], ["C", 0.3317, 0.5009, 0.0133], ["C", 0.4988, 0.8356, 0.0137], ["C", 0.4993, 0.3354, 0.0149], ["C", 0.6659, 0.6679, 0.0131], ["C", 0.8321, 0.0022, 0.0139], ["C", 0.6633, 0.1665, 0.0143], ["C", 0.8313, 0.5, 0.0133], ["C", 0.9991, 0.8325, 0.0149], ["C", 0.999, 0.3349, 0.0151], ["Si", 0.167, 0.6672, 0.0573], ["Si", 0.3332, 0.0, 0.0575], ["Si", 0.1666, 0.1672, 0.0577], ["Si", 0.333, 0.5002, 0.0571], ["Si", 0.4997, 0.8337, 0.0574], ["Si", 0.5, 0.3339, 0.0579], ["Si", 0.6665, 0.6668, 0.0571], ["Si", 0.8329, 0.0003, 0.0576], ["Si", 0.6658, 0.1664, 0.0577], ["Si", 0.8328, 0.5, 0.0572], ["Si", 0.9999, 0.8328, 0.0579], ["Si", 0.0, 0.3337, 0.0579], ["C", 0.1667, 0.5, 0.072], ["C", 0.3333, 0.8333, 0.072], ["C", 0.1667, 1.0, 0.072], ["C", 0.3333, 0.3333, 0.072], ["C", 0.5, 0.6667, 0.072], ["C", 0.5, 0.1667, 0.072], ["C", 0.6667, 0.5, 0.072], ["C", 0.8333, 0.8333, 0.072], ["C", 0.6667, 1.0, 0.072], ["C", 0.8333, 0.3333, 0.072], ["C", 0.0, 0.6667, 0.072], ["C", 0.0, 0.1667, 0.072], ["Si", 0.1667, 0.5, 0.1155], ["Si", 0.3333, 0.8333, 0.1155], ["Si", 0.1667, 1.0, 0.1155], ["Si", 0.3333, 0.3333, 0.1155], ["Si", 0.5, 0.6667, 0.1155], ["Si", 0.5, 0.1667, 0.1155], ["Si", 0.6667, 0.5, 0.1155], ["Si", 0.8333, 0.8333, 0.1155], ["Si", 0.6667, 1.0, 0.1155], ["Si", 0.8333, 0.3333, 0.1155], ["Si", 0.0, 0.6667, 0.1155], ["Si", 0.0, 0.1667, 0.1155], ["C", 0.1667, 0.6667, 0.1299], ["C", 0.3333, 0.0, 0.1299], ["C", 0.1667, 0.1667, 0.1299], ["C", 0.3333, 0.5, 0.1299], ["C", 0.5, 0.8333, 0.1299], ["C", 0.5, 0.3333, 0.1299], ["C", 0.6667, 0.6667, 0.1299], ["C", 0.8333, 0.0, 0.1299], ["C", 0.6667, 0.1667, 0.1299], ["C", 0.8333, 0.5, 0.1299], ["C", 0.0, 0.8333, 0.1299], ["C", 0.0, 0.3333, 0.1299], ["Si", 0.1667, 0.6667, 0.1732], ["Si", 0.3333, 0.0, 0.1732], ["Si", 0.1667, 0.1667, 0.1732], ["Si", 0.3333, 0.5, 0.1732], ["Si", 0.5, 0.8333, 0.1732], ["Si", 0.5, 0.3333, 0.1732], ["Si", 0.6667, 0.6667, 0.1732], ["Si", 0.8333, 0.0, 0.1732], ["Si", 0.6667, 0.1667, 0.1732], ["Si", 0.8333, 0.5, 0.1732], ["Si", 0.0, 0.8333, 0.1732], ["Si", 0.0, 0.3333, 0.1732], ["C", 1.0, 0.5, 0.1875], ["C", 0.1667, 0.8333, 0.1875], ["C", 0.0, 0.0, 0.1875], ["C", 0.1667, 0.3333, 0.1875], ["C", 0.3333, 0.6667, 0.1875], ["C", 0.3333, 0.1667, 0.1875], ["C", 0.5, 0.5, 0.1875], ["C", 0.6667, 0.8333, 0.1875], ["C", 0.5, 1.0, 0.1875], ["C", 0.6667, 0.3333, 0.1875], ["C", 0.8333, 0.6667, 0.1875], ["C", 0.8333, 0.1667, 0.1875], ["Si", 1.0, 0.5, 0.2309], ["Si", 0.1667, 0.8333, 0.2309], ["Si", 0.0, 0.0, 0.2309], ["Si", 0.1667, 0.3333, 0.2309], ["Si", 0.3333, 0.6667, 0.2309], ["Si", 0.3333, 0.1667, 0.2309], ["Si", 0.5, 0.5, 0.2309], ["Si", 0.6667, 0.8333, 0.2309], ["Si", 0.5, 1.0, 0.2309], ["Si", 0.6667, 0.3333, 0.2309], ["Si", 0.8333, 0.6667, 0.2309], ["Si", 0.8333, 0.1667, 0.2309], ["C", 0.1667, 0.6667, 0.2454], ["C", 0.3333, 0.0, 0.2454], ["C", 0.1667, 0.1667, 0.2454], ["C", 0.3333, 0.5, 0.2454], ["C", 0.5, 0.8333, 0.2454], ["C", 0.5, 0.3333, 0.2454], ["C", 0.6667, 0.6667, 0.2454], ["C", 0.8333, 0.0, 0.2454], ["C", 0.6667, 0.1667, 0.2454], ["C", 0.8333, 0.5, 0.2454], ["C", 0.0, 0.8333, 0.2454], ["C", 0.0, 0.3333, 0.2454], ["H", 0.1667, 0.6667, 0.2699], ["H", 0.3333, 0.0, 0.2699], ["H", 0.1667, 0.1667, 0.2699], ["H", 0.3333, 0.5, 0.2699], ["H", 0.5, 0.8333, 0.2699], ["H", 0.5, 0.3333, 0.2699], ["H", 0.6667, 0.6667, 0.2699], ["H", 0.8333, 0.0, 0.2699], ["H", 0.6667, 0.1667, 0.2699], ["H", 0.8333, 0.5, 0.2699], ["H", 0.0, 0.8333, 0.2699], ["H", 0.0, 0.3333, 0.2699], ["O", 0.0114, 0.4988, 0.9631], ["O", 0.3461, 0.5067, 0.7237], ["O", 0.8503, 0.6796, 0.9615], ["O", 0.3575, 0.8113, 0.8951], ["O", 0.1694, 0.3152, 0.8553], ["O", 0.9749, 0.1812, 0.9071], ["O", 0.3482, 0.6812, 0.9612], ["Hf", 0.2193, 0.9914, 0.8183], ["Ga", 0.6273, 0.4928, 0.8187], ["O", 0.6634, 0.3467, 0.6662], ["Hf", 0.1148, 0.1054, 0.882], ["Hf", 0.4884, 0.2263, 0.8674], ["Hf", 0.7926, 0.1114, 0.8711], ["O", 0.8095, 0.6649, 0.8912], ["O", 0.318, 0.746, 0.7685], ["O", 0.7548, 0.4473, 0.7294], ["O", 0.6952, 0.3925, 0.8455], ["O", 0.1031, 0.0735, 0.796], ["O", 0.1539, 0.331, 0.6664], ["O", 0.8141, 0.6625, 0.6663], ["O", 0.0423, 0.8963, 0.8567], ["Hf", 0.6172, 0.2868, 0.7545], ["O", 0.8892, 0.2473, 0.8356], ["Hf", 0.6597, 0.4884, 0.6962], ["O", 0.3227, 0.3002, 0.9054], ["O", 0.2763, 0.148, 0.8525], ["O", 0.4804, 0.3636, 0.7256], ["Hf", 0.8469, 0.0177, 0.9398], ["Hf", 0.4218, 0.4608, 0.7633], ["O", 0.2203, 0.1334, 0.7271], ["Hf", 0.311, 0.6799, 0.714], ["O", 0.5164, 0.3655, 0.7867], ["O", 0.5512, 0.6533, 0.7768], ["O", 0.8292, 0.1799, 0.9626], ["O", 0.2771, 0.7138, 0.8394], ["O", 0.9878, 0.4868, 0.6654], ["O", 0.4978, 0.4914, 0.9617], ["Hf", 0.0483, 0.3897, 0.931], ["O", 0.6802, 0.8573, 0.6666], ["Ga", 0.4496, 0.8819, 0.8562], ["Ga", 0.3005, 0.0085, 0.9396], ["O", 0.3101, 0.1591, 0.6686], ["O", 0.0087, 0.9895, 0.6653], ["O", 0.0039, 0.885, 0.7206], ["O", 0.5355, 0.0879, 0.7341], ["O", 0.2312, 0.3818, 0.7851], ["O", 0.1901, 0.5077, 0.8983], ["O", 0.8003, 0.5378, 0.7919], ["Hf", 0.8352, 0.8414, 0.6912], ["O", 0.4381, 0.1097, 0.9104], ["O", 0.5181, 0.0107, 0.668], ["Hf", 0.8321, 0.8241, 0.861], ["O", 0.6428, 0.315, 0.9624], ["O", 0.6107, 0.3681, 0.9062], ["O", 0.0533, 0.4877, 0.7918], ["Hf", 0.8589, 0.4019, 0.8138], ["O", 0.4934, 0.6428, 0.901], ["Ga", 0.3818, 0.9344, 0.7546], ["Hf", 0.8257, 0.4883, 0.8852], ["O", 0.9809, 0.5351, 0.8532], ["O", 0.2711, 0.8561, 0.7188], ["O", 0.1486, 0.9858, 0.914], ["O", 0.8017, 0.2322, 0.7196], ["Hf", 0.3516, 0.4602, 0.8781], ["O", 0.9373, 0.0512, 0.8511], ["O", 0.5291, 0.8325, 0.7261], ["Hf", 0.4826, 0.7846, 0.9268], ["O", 0.1631, 0.8455, 0.9613], ["O", 0.6493, 0.1755, 0.8768], ["O", 0.6413, 0.9135, 0.8562], ["O", 0.9608, 0.1971, 0.7746], ["O", 0.8794, 0.9092, 0.906], ["Hf", 0.2902, 0.3141, 0.699], ["O", 0.8326, 0.161, 0.6661], ["O", 0.9886, 0.986, 0.9638], ["O", 0.6707, 0.0049, 0.9154], ["Ga", 0.4704, 0.3447, 0.9368], ["O", 0.4103, 0.0231, 0.844], ["Hf", 0.643, 0.1854, 0.9273], ["O", 0.3444, 0.0339, 0.783], ["Ga", 0.6653, 0.7899, 0.7479], ["O", 0.6897, 0.676, 0.7178], ["O", 0.4761, 0.4687, 0.6682], ["O", 0.7498, 0.6947, 0.826], ["Ga", 0.8864, 0.7342, 0.7918], ["O", 0.7116, 0.2508, 0.7884], ["Hf", 0.6577, 0.0375, 0.7024], ["Hf", 0.9748, 0.3376, 0.6944], ["O", 0.8521, 0.3437, 0.9121], ["O", 0.325, 0.6687, 0.669], ["Ga", 0.0879, 0.3876, 0.7581], ["O", 0.6645, 0.8462, 0.9614], ["O", 0.8498, 0.8613, 0.771], ["O", 0.0326, 0.6516, 0.9065], ["O", 0.3418, 0.1767, 0.9626], ["Ga", 0.1621, 0.6473, 0.8768], ["Hf", 0.9741, 0.7855, 0.926], ["Hf", 0.0588, 0.2221, 0.8161], ["O", 0.0851, 0.2589, 0.7225], ["Ga", 0.1868, 0.6806, 0.7995], ["O", 0.1028, 0.5111, 0.7258], ["Hf", 0.0145, 0.0597, 0.749], ["Hf", 0.1895, 0.965, 0.6969], ["O", 0.1514, 0.8262, 0.664], ["O", 0.485, 0.4344, 0.8502], ["O", 0.8118, 0.9766, 0.7229], ["O", 0.0806, 0.7838, 0.8016], ["O", 0.1469, 0.3285, 0.9619], ["O", 0.4891, 0.0054, 0.9603]]}, "structure_after_r2scan": {"lattice_angstrom": [[9.228, 5.328, 0.0], [-9.228, 5.328, 0.0], [0.0, 0.0, 43.616]], "sites_fractional": [["Si", 0.9976, 0.4984, 0.6284], ["Si", 0.1632, 0.8298, 0.6271], ["Si", 0.0015, 0.9995, 0.6271], ["Si", 0.1635, 0.3329, 0.6281], ["Si", 0.3311, 0.6667, 0.6309], ["Si", 0.3304, 0.1641, 0.6293], ["Si", 0.4936, 0.4934, 0.6298], ["Si", 0.6665, 0.8363, 0.629], ["Si", 0.5023, 0.0012, 0.6303], ["Si", 0.6656, 0.3333, 0.6287], ["Si", 0.8307, 0.6647, 0.6274], ["Si", 0.8326, 0.1647, 0.6281], ["C", 0.1658, 0.6644, 0.6144], ["C", 0.3336, 0.9994, 0.6151], ["C", 0.1669, 0.1676, 0.614], ["C", 0.3315, 0.5003, 0.6153], ["C", 0.4981, 0.8327, 0.6155], ["C", 0.4969, 0.3302, 0.6145], ["C", 0.6617, 0.6645, 0.6154], ["C", 0.8336, 0.9995, 0.6137], ["C", 0.6665, 0.1667, 0.6145], ["C", 0.8322, 0.4997, 0.6138], ["C", 0.9972, 0.831, 0.613], ["C", 0.998, 0.3318, 0.6138], ["Si", 0.1668, 0.6659, 0.571], ["Si", 0.3341, 0.0004, 0.5712], ["Si", 0.1669, 0.167, 0.5707], ["Si", 0.3332, 0.5005, 0.5713], ["Si", 0.4993, 0.833, 0.5715], ["Si", 0.4991, 0.3324, 0.571], ["Si", 0.6651, 0.666, 0.5712], ["Si", 0.8333, 0.9999, 0.5706], ["Si", 0.6665, 0.1666, 0.571], ["Si", 0.8333, 0.5, 0.5707], ["Si", 0.9991, 0.8325, 0.5702], ["Si", 0.9995, 0.3329, 0.5706], ["C", 0.1667, 0.5, 0.5563], ["C", 0.3333, 0.8333, 0.5563], ["C", 0.1667, 1.0, 0.5563], ["C", 0.3333, 0.3333, 0.5563], ["C", 0.5, 0.6667, 0.5563], ["C", 0.5, 0.1667, 0.5563], ["C", 0.6667, 0.5, 0.5563], ["C", 0.8333, 0.8333, 0.5563], ["C", 0.6667, 1.0, 0.5563], ["C", 0.8333, 0.3333, 0.5563], ["C", 0.0, 0.6667, 0.5563], ["C", 0.0, 0.1667, 0.5563], ["Si", 0.1667, 0.5, 0.5129], ["Si", 0.3333, 0.8333, 0.5129], ["Si", 0.1667, 1.0, 0.5129], ["Si", 0.3333, 0.3333, 0.5129], ["Si", 0.5, 0.6667, 0.5129], ["Si", 0.5, 0.1667, 0.5129], ["Si", 0.6667, 0.5, 0.5129], ["Si", 0.8333, 0.8333, 0.5129], ["Si", 0.6667, 1.0, 0.5129], ["Si", 0.8333, 0.3333, 0.5129], ["Si", 0.0, 0.6667, 0.5129], ["Si", 0.0, 0.1667, 0.5129], ["C", 0.1667, 0.6667, 0.4984], ["C", 0.3333, 0.0, 0.4984], ["C", 0.1667, 0.1667, 0.4984], ["C", 0.3333, 0.5, 0.4984], ["C", 0.5, 0.8333, 0.4984], ["C", 0.5, 0.3333, 0.4984], ["C", 0.6667, 0.6667, 0.4984], ["C", 0.8333, 0.0, 0.4984], ["C", 0.6667, 0.1667, 0.4984], ["C", 0.8333, 0.5, 0.4984], ["C", 0.0, 0.8333, 0.4984], ["C", 0.0, 0.3333, 0.4984], ["Si", 0.1667, 0.6667, 0.4551], ["Si", 0.3333, 0.0, 0.4551], ["Si", 0.1667, 0.1667, 0.4551], ["Si", 0.3333, 0.5, 0.4551], ["Si", 0.5, 0.8333, 0.4551], ["Si", 0.5, 0.3333, 0.4551], ["Si", 0.6667, 0.6667, 0.4551], ["Si", 0.8333, 0.0, 0.4551], ["Si", 0.6667, 0.1667, 0.4551], ["Si", 0.8333, 0.5, 0.4551], ["Si", 0.0, 0.8333, 0.4551], ["Si", 0.0, 0.3333, 0.4551], ["C", 1.0, 0.5, 0.4408], ["C", 0.1667, 0.8333, 0.4408], ["C", 0.0, 0.0, 0.4408], ["C", 0.1667, 0.3333, 0.4408], ["C", 0.3333, 0.6667, 0.4408], ["C", 0.3333, 0.1667, 0.4408], ["C", 0.5, 0.5, 0.4408], ["C", 0.6667, 0.8333, 0.4408], ["C", 0.5, 1.0, 0.4408], ["C", 0.6667, 0.3333, 0.4408], ["C", 0.8333, 0.6667, 0.4408], ["C", 0.8333, 0.1667, 0.4408], ["Si", 1.0, 0.5, 0.3974], ["Si", 0.1667, 0.8333, 0.3974], ["Si", 0.0, 0.0, 0.3974], ["Si", 0.1667, 0.3333, 0.3974], ["Si", 0.3333, 0.6667, 0.3974], ["Si", 0.3333, 0.1667, 0.3974], ["Si", 0.5, 0.5, 0.3974], ["Si", 0.6667, 0.8333, 0.3974], ["Si", 0.5, 1.0, 0.3974], ["Si", 0.6667, 0.3333, 0.3974], ["Si", 0.8333, 0.6667, 0.3974], ["Si", 0.8333, 0.1667, 0.3974], ["C", 0.1667, 0.6667, 0.3829], ["C", 0.3333, 0.0, 0.3829], ["C", 0.1667, 0.1667, 0.3829], ["C", 0.3333, 0.5, 0.3829], ["C", 0.5, 0.8333, 0.3829], ["C", 0.5, 0.3333, 0.3829], ["C", 0.6667, 0.6667, 0.3829], ["C", 0.8333, 0.0, 0.3829], ["C", 0.6667, 0.1667, 0.3829], ["C", 0.8333, 0.5, 0.3829], ["C", 0.0, 0.8333, 0.3829], ["C", 0.0, 0.3333, 0.3829], ["H", 0.1667, 0.6667, 0.3584], ["H", 0.3333, 0.0, 0.3584], ["H", 0.1667, 0.1667, 0.3584], ["H", 0.3333, 0.5, 0.3584], ["H", 0.5, 0.8333, 0.3584], ["H", 0.5, 0.3333, 0.3584], ["H", 0.6667, 0.6667, 0.3584], ["H", 0.8333, 0.0, 0.3584], ["H", 0.6667, 0.1667, 0.3584], ["H", 0.8333, 0.5, 0.3584], ["H", 0.0, 0.8333, 0.3584], ["H", 0.0, 0.3333, 0.3584], ["Si", 0.0042, 0.5015, 0.0001], ["Si", 0.1677, 0.8342, 0.9999], ["Si", 0.0024, 0.9977, 0.0013], ["Si", 0.1652, 0.3326, 0.9993], ["Si", 0.3361, 0.6678, 0.9983], ["Si", 0.3364, 0.1701, 0.0006], ["Si", 0.5007, 0.4992, 0.9986], ["Si", 0.6674, 0.834, 0.9994], ["Si", 0.4998, 0.0, 0.9989], ["Si", 0.6647, 0.3323, 1.0], ["Si", 0.8369, 0.6677, 0.9987], ["Si", 0.8339, 0.1713, 0.0011], ["C", 0.1704, 0.6694, 0.0137], ["C", 0.3346, 0.0011, 0.0138], ["C", 0.1681, 0.1672, 0.014], ["C", 0.3337, 0.5002, 0.0131], ["C", 0.5014, 0.8347, 0.0135], ["C", 0.5012, 0.3351, 0.0148], ["C", 0.6684, 0.6675, 0.0128], ["C", 0.8347, 0.0018, 0.0138], ["C", 0.6654, 0.1661, 0.0142], ["C", 0.8339, 0.4995, 0.0132], ["C", 0.0015, 0.832, 0.0149], ["C", 0.0007, 0.3339, 0.015], ["Si", 0.1676, 0.6673, 0.0573], ["Si", 0.3336, 1.0, 0.0575], ["Si", 0.167, 0.167, 0.0576], ["Si", 0.3333, 0.5001, 0.057], ["Si", 0.5, 0.8335, 0.0572], ["Si", 0.5001, 0.3338, 0.0578], ["Si", 0.6668, 0.6666, 0.057], ["Si", 0.8333, 0.0002, 0.0576], ["Si", 0.6661, 0.1663, 0.0577], ["Si", 0.8332, 0.4999, 0.0571], ["Si", 0.0002, 0.8326, 0.0578], ["Si", 0.0002, 0.3334, 0.0579], ["C", 0.1667, 0.5, 0.072], ["C", 0.3333, 0.8333, 0.072], ["C", 0.1667, 1.0, 0.072], ["C", 0.3333, 0.3333, 0.072], ["C", 0.5, 0.6667, 0.072], ["C", 0.5, 0.1667, 0.072], ["C", 0.6667, 0.5, 0.072], ["C", 0.8333, 0.8333, 0.072], ["C", 0.6667, 1.0, 0.072], ["C", 0.8333, 0.3333, 0.072], ["C", 0.0, 0.6667, 0.072], ["C", 0.0, 0.1667, 0.072], ["Si", 0.1667, 0.5, 0.1155], ["Si", 0.3333, 0.8333, 0.1155], ["Si", 0.1667, 1.0, 0.1155], ["Si", 0.3333, 0.3333, 0.1155], ["Si", 0.5, 0.6667, 0.1155], ["Si", 0.5, 0.1667, 0.1155], ["Si", 0.6667, 0.5, 0.1155], ["Si", 0.8333, 0.8333, 0.1155], ["Si", 0.6667, 1.0, 0.1155], ["Si", 0.8333, 0.3333, 0.1155], ["Si", 0.0, 0.6667, 0.1155], ["Si", 0.0, 0.1667, 0.1155], ["C", 0.1667, 0.6667, 0.1299], ["C", 0.3333, 0.0, 0.1299], ["C", 0.1667, 0.1667, 0.1299], ["C", 0.3333, 0.5, 0.1299], ["C", 0.5, 0.8333, 0.1299], ["C", 0.5, 0.3333, 0.1299], ["C", 0.6667, 0.6667, 0.1299], ["C", 0.8333, 0.0, 0.1299], ["C", 0.6667, 0.1667, 0.1299], ["C", 0.8333, 0.5, 0.1299], ["C", 0.0, 0.8333, 0.1299], ["C", 0.0, 0.3333, 0.1299], ["Si", 0.1667, 0.6667, 0.1732], ["Si", 0.3333, 0.0, 0.1732], ["Si", 0.1667, 0.1667, 0.1732], ["Si", 0.3333, 0.5, 0.1732], ["Si", 0.5, 0.8333, 0.1732], ["Si", 0.5, 0.3333, 0.1732], ["Si", 0.6667, 0.6667, 0.1732], ["Si", 0.8333, 0.0, 0.1732], ["Si", 0.6667, 0.1667, 0.1732], ["Si", 0.8333, 0.5, 0.1732], ["Si", 0.0, 0.8333, 0.1732], ["Si", 0.0, 0.3333, 0.1732], ["C", 1.0, 0.5, 0.1875], ["C", 0.1667, 0.8333, 0.1875], ["C", 0.0, 0.0, 0.1875], ["C", 0.1667, 0.3333, 0.1875], ["C", 0.3333, 0.6667, 0.1875], ["C", 0.3333, 0.1667, 0.1875], ["C", 0.5, 0.5, 0.1875], ["C", 0.6667, 0.8333, 0.1875], ["C", 0.5, 1.0, 0.1875], ["C", 0.6667, 0.3333, 0.1875], ["C", 0.8333, 0.6667, 0.1875], ["C", 0.8333, 0.1667, 0.1875], ["Si", 1.0, 0.5, 0.2309], ["Si", 0.1667, 0.8333, 0.2309], ["Si", 0.0, 0.0, 0.2309], ["Si", 0.1667, 0.3333, 0.2309], ["Si", 0.3333, 0.6667, 0.2309], ["Si", 0.3333, 0.1667, 0.2309], ["Si", 0.5, 0.5, 0.2309], ["Si", 0.6667, 0.8333, 0.2309], ["Si", 0.5, 1.0, 0.2309], ["Si", 0.6667, 0.3333, 0.2309], ["Si", 0.8333, 0.6667, 0.2309], ["Si", 0.8333, 0.1667, 0.2309], ["C", 0.1667, 0.6667, 0.2454], ["C", 0.3333, 0.0, 0.2454], ["C", 0.1667, 0.1667, 0.2454], ["C", 0.3333, 0.5, 0.2454], ["C", 0.5, 0.8333, 0.2454], ["C", 0.5, 0.3333, 0.2454], ["C", 0.6667, 0.6667, 0.2454], ["C", 0.8333, 0.0, 0.2454], ["C", 0.6667, 0.1667, 0.2454], ["C", 0.8333, 0.5, 0.2454], ["C", 0.0, 0.8333, 0.2454], ["C", 0.0, 0.3333, 0.2454], ["H", 0.1667, 0.6667, 0.2699], ["H", 0.3333, 0.0, 0.2699], ["H", 0.1667, 0.1667, 0.2699], ["H", 0.3333, 0.5, 0.2699], ["H", 0.5, 0.8333, 0.2699], ["H", 0.5, 0.3333, 0.2699], ["H", 0.6667, 0.6667, 0.2699], ["H", 0.8333, 0.0, 0.2699], ["H", 0.6667, 0.1667, 0.2699], ["H", 0.8333, 0.5, 0.2699], ["H", 0.0, 0.8333, 0.2699], ["H", 0.0, 0.3333, 0.2699], ["O", 0.0223, 0.5023, 0.9634], ["O", 0.3548, 0.5031, 0.7237], ["O", 0.8563, 0.6787, 0.9614], ["O", 0.3692, 0.8162, 0.8953], ["O", 0.1882, 0.3225, 0.8549], ["O", 0.9865, 0.1873, 0.9073], ["O", 0.3524, 0.6784, 0.9607], ["Hf", 0.235, 0.992, 0.8191], ["Ga", 0.6445, 0.4944, 0.8178], ["O", 0.6671, 0.3466, 0.6658], ["Hf", 0.1327, 0.111, 0.8836], ["Hf", 0.5039, 0.2326, 0.868], ["Hf", 0.8038, 0.1088, 0.8697], ["O", 0.8285, 0.668, 0.8916], ["O", 0.3273, 0.7399, 0.7681], ["O", 0.7719, 0.4563, 0.7274], ["O", 0.7099, 0.3945, 0.8449], ["O", 0.1202, 0.0734, 0.7964], ["O", 0.1573, 0.3311, 0.6663], ["O", 0.819, 0.665, 0.6657], ["O", 0.0636, 0.8929, 0.8562], ["Hf", 0.6437, 0.2867, 0.7517], ["O", 0.9027, 0.2433, 0.8346], ["Hf", 0.6669, 0.4905, 0.6953], ["O", 0.3389, 0.3028, 0.9051], ["O", 0.289, 0.1499, 0.8531], ["O", 0.4912, 0.3601, 0.7243], ["Hf", 0.8577, 0.0203, 0.9392], ["Hf", 0.4394, 0.4574, 0.7623], ["O", 0.2299, 0.1346, 0.7272], ["Hf", 0.3188, 0.676, 0.7141], ["O", 0.5403, 0.3672, 0.7852], ["O", 0.5647, 0.6507, 0.7761], ["O", 0.8288, 0.1755, 0.9625], ["O", 0.2873, 0.7242, 0.8393], ["O", 0.9921, 0.4854, 0.6656], ["O", 0.502, 0.491, 0.9614], ["Hf", 0.0645, 0.3993, 0.9312], ["O", 0.6855, 0.8591, 0.6668], ["Ga", 0.4598, 0.8864, 0.8565], ["Ga", 0.3173, 0.009, 0.9399], ["O", 0.3137, 0.1581, 0.6681], ["O", 0.0086, 0.9917, 0.6647], ["O", 0.0143, 0.8864, 0.7195], ["O", 0.5391, 0.0828, 0.733], ["O", 0.2488, 0.3792, 0.7843], ["O", 0.2079, 0.5132, 0.898], ["O", 0.8212, 0.5397, 0.7915], ["Hf", 0.8435, 0.8435, 0.691], ["O", 0.4567, 0.1167, 0.911], ["O", 0.5197, 0.0089, 0.6678], ["Hf", 0.8583, 0.8236, 0.8611], ["O", 0.6449, 0.315, 0.9623], ["O", 0.625, 0.3762, 0.906], ["O", 0.0707, 0.4852, 0.7928], ["Hf", 0.8732, 0.4008, 0.8137], ["O", 0.5088, 0.6506, 0.9005], ["Ga", 0.3929, 0.9292, 0.7547], ["Hf", 0.8385, 0.4874, 0.8857], ["O", 0.9943, 0.5322, 0.8539], ["O", 0.2786, 0.8514, 0.719], ["O", 0.166, 0.9863, 0.9141], ["O", 0.7997, 0.2314, 0.7199], ["Hf", 0.369, 0.4647, 0.8781], ["O", 0.9568, 0.0519, 0.8519], ["O", 0.5364, 0.8295, 0.7257], ["Hf", 0.4927, 0.7861, 0.9273], ["O", 0.1707, 0.8467, 0.9616], ["O", 0.6785, 0.1943, 0.8782], ["O", 0.6489, 0.9217, 0.8539], ["O", 0.9769, 0.197, 0.7749], ["O", 0.9005, 0.9162, 0.9057], ["Hf", 0.2957, 0.3133, 0.6983], ["O", 0.8356, 0.1624, 0.6662], ["O", 0.9944, 0.985, 0.9636], ["O", 0.6809, 0.0034, 0.9145], ["Ga", 0.4867, 0.3447, 0.9377], ["O", 0.4337, 0.0362, 0.8448], ["Hf", 0.6615, 0.1887, 0.9281], ["O", 0.3603, 0.0264, 0.7842], ["Ga", 0.6769, 0.7907, 0.748], ["O", 0.696, 0.6766, 0.7174], ["O", 0.4799, 0.4689, 0.6678], ["O", 0.7681, 0.6968, 0.8257], ["Ga", 0.903, 0.735, 0.7911], ["O", 0.7365, 0.2535, 0.7862], ["Hf", 0.6616, 0.0332, 0.7013], ["Hf", 0.9776, 0.3376, 0.6949], ["O", 0.8669, 0.3541, 0.9152], ["O", 0.3281, 0.6672, 0.6689], ["Ga", 0.1043, 0.3867, 0.7583], ["O", 0.6718, 0.8478, 0.961], ["O", 0.8645, 0.8608, 0.7703], ["O", 0.0474, 0.653, 0.9075], ["O", 0.348, 0.1753, 0.9625], ["Ga", 0.1749, 0.6513, 0.8771], ["Hf", 0.9889, 0.7882, 0.9274], ["Hf", 0.0764, 0.2226, 0.8163], ["O", 0.089, 0.2555, 0.7219], ["Ga", 0.1983, 0.6807, 0.7995], ["O", 0.1105, 0.5079, 0.7263], ["Hf", 0.0261, 0.0594, 0.7491], ["Hf", 0.2026, 0.9654, 0.6974], ["O", 0.1549, 0.8294, 0.664], ["O", 0.5, 0.4375, 0.8495], ["O", 0.8192, 0.9766, 0.7233], ["O", 0.0958, 0.7857, 0.8008], ["O", 0.1494, 0.3243, 0.962], ["O", 0.4932, 0.0019, 0.9602]]}, "definitions": "The barrier for holes is the channel's valence edge less the insulator's, and that for electrons is the insulator's conduction edge less the channel's. By our own rule, the glass's valence edge passes over one filled level for every 20 anions, which in oxides usually puts it 0.2 to 0.7 eV under the highest, and with nitrogen can put it further. Its conduction edge passes over up to as many empty levels that are spread over fewer than ten atoms.", "run_times": ["r²SCAN and HSE06 on the channel's crystal (8 atoms): 8 s on 16 vCPUs (Intel Xeon).", "melt, quench and vibrations of the glass with PET-MAD, 6 runs (114 atoms): 1,248 to 3,515 s each on 4 vCPUs (AMD EPYC, Intel Xeon).", "r²SCAN relaxation of the glass in the DFT code, 6 runs (114 atoms): 141 to 385 s each on 16 vCPUs (AMD EPYC).", "levels of the glass in the DFT code, once with HSE06 and twice with dielectric-dependent PBE0, 6 runs (114 atoms): 635 to 1,113 s each on 16 vCPUs (AMD EPYC, Intel Xeon).", "melt and quench of the insulator on the channel with PET-MAD, 10 runs (277 atoms): 1,128 to 1,745 s each on 16 vCPUs (AMD EPYC).", "r²SCAN relaxation of the stack in the DFT code, 10 runs (373 atoms): 254 to 435 s each on 16 vCPUs (Intel Xeon)."]}